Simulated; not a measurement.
{"title": "Diffusion of W through V₂AlC, by Al vacancies", "series": ["Guests in V₂AlC, on the Al site", "W in conducting carbides, on a metal's site"], "method": "Plane-wave PAW DFT in our DFT code, in a neutral periodic cell of the ideal crystal, of fixed size, at 0 K, with no zero-point energy or spin–orbit coupling. The learned potential PET-OMat-S 1.0 proposed starting structures, and gives none of the values. r²SCAN relaxed them with quicker settings: a 2×2×2 k-mesh, a smearing of 0.2 eV, coarser grids, larger cores for a host's late metals, and plane waves that fade out around 390 eV. r²SCAN's energies are single points at those structures, on a 6×6×5 mesh (interpolated from a coarser one) with that cutoff at 390 eV and a search for lower electronic and magnetic states, and are extrapolated from a smearing of 0.1 eV to none. PBEsol, RPBE and optB86b-vdW gave single points on the coarse mesh, with spin only where r²SCAN has moments and with those structures stretched to each one's own lattice, and take r²SCAN's correction for the mesh. HSE06 did likewise at r²SCAN's lattice, for r²SCAN's lowest form and highest saddle alone, though a hybrid on so coarse a mesh is unreliable in a conductor.", "search": "The potential found 11 forms and tried 39 paths between them. r²SCAN then made 13 relaxations, screened the saddles that could matter by single points, and made 4 climbing-image elastic bands, from bent starts. No saddle's vibrations were calculated. The search allows one vacancy, within 5.7 Å of the guest, and at most one host atom on a wrong site, so it leaves out clusters of vacancies. This is diffusion through the perfect lattice, while in a real film grain boundaries are often much faster.", "definitions": "The migration barrier is the highest saddle of the lowest path found on which the guest can travel without end, over the defect's lowest form. The pair has to travel as a whole, so the vacancy must also get round the guest, or leave it and come back. A binding energy is positive where the two attract. The activation energies are the highest saddle over the lone guest on its site, with and without the cost of making the vacancy, and hold at low temperature while few guests are paired. But where a vacancy costs less than the binding energy, most guests on these sites are paired in equilibrium, so the one with equilibrium vacancies counts from the pair, and equals the migration barrier. Clusters aren't allowed for. A guest that prefers another sort of site has to pay that difference too. A removed host atom joins its own pure element (body-centred cubic V; face-centred cubic Al; diamond), so energies for different sites aren't for one equilibrium. A relaxation volume is by how much the defect would swell the crystal at a fixed shape (which the bulk modulus also assumes), and directions are on the conventional cell's three axes.", "known_errors": "Against measurements, the main method's activation energies with equilibrium vacancies, taken at a pure element's chemical potential or midway between the two and not at these records' narrower limits, were 51% off on average (2.25 eV, and at worst 101% too high, for Mo in MoSi₂) for 10 cases in TiC, ZrC, NbC, NiAl, MoSi₂, TiSi₂, CoSi₂ and TiN, and 9 were too high. That misses our mark for the values. The other functionals erred alike. The cell's size and the search's limits explain a part. The rest, which wasn't tested, is probably that real samples are off stoichiometry, and diffuse by clusters of defects or along boundaries. So diffusion in a real film may be many decades faster. The barrier wasn't checked apart from the other terms. In tests, a final mesh 1.6 times as dense moved 9 barriers by 0.01 eV on average (0.4% of their size, and 0.03 eV at most), and 21 vacancies' formation energies by 0.03 eV on average (1.4% of their size, and 0.13 eV at most). Cells of twice the size moved 14 barriers by 0.09 eV on average (3.0% of their size, and 0.39 eV at most), and 12 vacancies' formation energies by 0.07 eV on average (2.3% of their size, and 0.29 eV at most). VASP in our DFT code's place moved 7 barriers by 0.01 eV on average (0.3% of their size, and 0.02 eV at most), and 4 vacancies' formation energies by 0.01 eV on average (0.3% of their size, and 0.02 eV at most). The search can miss a lower path or form. Of 53 routes that a test searched again, twice as hard and with other potentials, 4 ended with a saddle or a resting form over 0.1 eV lower, and 2 with one that much higher, by up to 23% of the barrier. Binding energies are less sure in proportion. The denser mesh moved 7 of them by 0.03 eV on average (9% of their size, and 0.06 eV at most), and the larger cells moved 10 by 0.04 eV (10%, and 0.14 eV at most).", "host": {"name": "V₂AlC", "structure": "layered MAX phase", "space_group": "P6_3/mmc (194)", "r²SCAN lattice constants, Å": [2.886, 2.886, 13.119], "r²SCAN bulk modulus, GPa": 185, "supercell": "128 sites, at least 11.54 Å from their images", "formation energy, eV per atom": {"r²SCAN": -0.62, "PBEsol": -0.58, "RPBE": -0.56, "optB86b-vdW": -0.57}}, "values": {"migration barrier, eV": {"r²SCAN": 1.52, "PBEsol": 1.37, "RPBE": 1.33, "optB86b-vdW": 1.33, "HSE06": 1.63}, "vacancy's formation energy, eV": {"against pure Al": {"r²SCAN": 2.98, "PBEsol": 2.94, "RPBE": 2.66, "optB86b-vdW": 2.86}}, "activation energy with equilibrium vacancies, eV": {"against pure Al": {"r²SCAN": 4.5, "PBEsol": 4.34, "RPBE": 4.02, "optB86b-vdW": 4.22}}, "binding energy of the lowest pair, eV": {"r²SCAN": -0.01, "PBEsol": -0.02, "RPBE": -0.03, "optB86b-vdW": -0.02}, "activation energy at a fixed concentration of vacancies, eV": {"r²SCAN": 1.52, "PBEsol": 1.39, "RPBE": 1.36, "optB86b-vdW": 1.35}, "r²SCAN binding energy of a pair 5.0 Å apart, eV": -0.01, "the path's highest hop that moves the guest": {"in which": "the guest moves 2.97 Å", "its top over the lowest pair, eV": {"r²SCAN": 1.52, "PBEsol": 1.37, "RPBE": 1.33, "optB86b-vdW": 1.33, "HSE06": 1.63}}, "directions": "That barrier is for travel within the (0 0 1) plane or any equivalent. No way in all three dimensions was established. A vacancy that goes further than 5.7 Å from the guest wasn't tried, and might open more directions at that barrier.", "agreement": "r²SCAN, PBEsol, RPBE and optB86b-vdW put the migration barrier from 1.33 to 1.52 eV, a spread of 12% of r²SCAN's value."}, "rates": {"about": "Each is log₁₀ of a rate in s⁻¹, as ν exp(−E/kT) with that functional's energy. ν is 2.1 THz, the frequency in a sine-shaped well of the limiting hop's r²SCAN height, length and mass. That leaves out the entropy and the number of equivalent hops, which can add two or more decades, and an error of 0.1 eV is 0.75 decades at 400 °C.", "one pair's passages over the highest saddle": {"100 °C": {"r²SCAN": -8.1, "PBEsol": -6.2, "RPBE": -5.7, "optB86b-vdW": -5.7}, "400 °C": {"r²SCAN": 1.0, "PBEsol": 2.0, "RPBE": 2.4, "optB86b-vdW": 2.4}, "800 °C": {"r²SCAN": 5.2, "PBEsol": 5.9, "RPBE": 6.1, "optB86b-vdW": 6.1}}}, "the lowest form, in r²SCAN": {"form": "The guest is on a site of Al, 0.02 Å from its centre. Empty site: Al (5.0 Å from the guest).", "guest's nearest atoms' distances, Å": {"V": [2.71, 2.71, 2.73, 2.73, 2.73, 2.73], "Al": [2.85, 2.85, 2.88, 2.88, 2.88, 2.88]}, "guest's moment, μB": 0.0, "relaxation volume, Å³": -0.2, "atoms around the guest (x y z from it, Å)": "V 1.42 0.82 2.16; V 1.42 0.82 -2.16; V -1.44 0.82 2.16; V -0.01 -1.66 2.16; V -0.01 -1.66 -2.17; V -1.44 0.82 -2.17; Al -1.45 2.46 0.00; Al 1.40 -2.49 0.00; Al -2.88 0.01 0.00; Al -1.44 -2.50 0.00; Al 2.88 0.06 0.00; Al 1.50 2.46 0.00"}, "the highest saddle, in r²SCAN": {"on a hop in which": "the guest moves 2.97 Å", "guest's nearest atoms' distances, Å": {"V": [2.47, 2.47, 2.92, 2.92, 2.92, 2.92], "Al": [2.52, 2.7]}, "guest's moment, μB": 0.0, "relaxation volume, Å³": -0.2, "atoms around the guest (x y z from it, Å)": "V 0.00 1.14 -2.19; V 0.00 1.14 2.19; Al 0.01 -2.52 0.00; Al 0.00 2.70 0.00; V -1.39 -1.40 2.15; V -1.39 -1.40 -2.15; V 1.39 -1.40 2.15; V 1.39 -1.40 -2.15; C 0.00 -0.55 3.31; C 0.00 -0.55 -3.32"}, "path": {"about": "Energies here are r²SCAN's with the quicker settings, over form A, which is the lowest with the final ones. These hops can be repeated without end, and each round advances the guest by 2.5 Å along [1 2 0] on average.", "forms": {"A": {"energy, eV": 0.0, "form": "The guest is on a site of Al, 0.02 Å from its centre. Empty site: Al (5.0 Å from the guest)."}, "B": {"energy, eV": 0.05, "form": "The guest is on a site of Al, 0.07 Å from its centre. Empty site: Al (2.9 Å from the guest)."}}, "hops": [{"from": "A", "to": "B", "in which": "an atom of Al moves 2.76 Å", "top, eV": 0.94}, {"from": "B", "to": "B", "in which": "the guest moves 2.97 Å", "top, eV": 1.53}, {"from": "B", "to": "B", "in which": "an atom of Al moves 2.68 Å", "top, eV": 0.83}, {"from": "B", "to": "A", "in which": "an atom of Al moves 2.76 Å", "top, eV": 0.94}]}, "run_times": ["r²SCAN relaxation of the perfect supercell, in our DFT code (128 atoms): 65 s on 16 vCPUs (AMD EPYC).", "r²SCAN single points at the full cutoff, on the fine mesh with a search for lower electronic states, and on the coarse mesh, in our DFT code, 6 runs (127 to 128 atoms): 665 to 1,996 s each on 16 vCPUs (AMD EPYC, Intel Xeon).", "single points in PBEsol, RPBE, optB86b-vdW, in our DFT code, 4 runs (127 to 128 atoms): 161 to 510 s each on 8 vCPUs (AMD EPYC).", "relaxations of a reference crystal or molecule in each functional, in our DFT code, 10 runs (1 to 8 atoms): 4 to 51 s each on 8 vCPUs (AMD EPYC, Intel Xeon).", "a search for forms and paths with the learned potential PET-OMat-S 1.0, which only proposes structures (127 atoms): 598 s on 8 vCPUs (AMD EPYC).", "a stretch of the search for the lowest path, which is many r²SCAN relaxations and elastic bands, in our DFT code (127 atoms): 1,729 s on 16 vCPUs (AMD EPYC).", "single points in HSE06, in our DFT code (127 atoms): 38 s on one H200.", "a search for single sites' forms with the learned potential PET-OMat-S 1.0, which only proposes structures, 2 runs (127 to 128 atoms): 92 to 288 s each on 4 vCPUs (AMD EPYC).", "r²SCAN relaxations of one site, in our DFT code, 2 runs (127 to 128 atoms): 174 to 643 s each on 8 vCPUs (AMD EPYC, Intel Xeon)."]}